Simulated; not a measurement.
{"formula": "CeZnPN", "space_group": "R-3m", "property": "relaxed structure and formation energy", "method": {"name": "r²SCAN", "program": "dft", "known_error": "On compounds other than oxides and halides in our tests, it missed measured formation enthalpies by 0.06 eV per atom and volumes by 1.6% on average. Its competing phases and elements may have used any of our builds. Put on one zero, their energies agreed within 0.13 meV per atom in nine of ten, but about one magnetic run in fifty ended in another state."}, "notes": ["A learned potential took the relaxation's first steps, and DFT finished it. No distortion of lower symmetry was looked for, except any that an order of spins or orbitals brings, so the crystal may be unstable against one.", "The hull is built from a list of measured and predicted phases of these elements, in the same method. Most of those were relaxed by a learned potential and then loosely by DFT, which in a few left the potential's cell as it was.", "The formation energy is relative to fcc Ce, hcp Zn, black P (measured enthalpies usually start from red P or else from white P, which lies higher) and N₂ molecules.", "Our list of phases has no other structure of this formula, so none was compared."], "caution": "Some of these results are doubtful; see the notes after them.", "structure": {"cell": {"a": 3.938, "c": 30.756}, "sites": [["Ce", "6c", 0, 0, 0.1209], ["Zn", "6c", 0, 0, 0.3033], ["P", "6c", 0, 0, 0.386], ["N", "6c", 0, 0, 0.1948]], "relaxed_in": "r²SCAN", "before_relaxation": {"source": "a calculated one, made by putting other elements into a structure from the Materials Project or the Crystallography Open Database and relaxing it with the learned potential PET-OMat", "space_group": "R-3m", "cell": {"a": 3.957, "c": 30.833}, "sites": [["Ce", "6c", 0, 0, 0.1209], ["Zn", "6c", 0, 0, 0.3032], ["P", "6c", 0, 0, 0.3867], ["N", "6c", 0, 0, 0.195]]}}, "values": {"formation_energy_eV_per_atom": -1.183, "energy_above_hull_meV_per_atom": 0, "cohesive_energy_eV_per_atom": 4.59, "band_gap_eV": 0.61, "gap_is_direct": false, "least_direct_gap_eV": 0.66, "density_g_per_cm3": 6.04, "volume_Å3_per_atom": 17.21, "magnetic_order": "none", "dimensions_of_bonding": 3, "is_polar": false, "nearest_neighbours_Å": {"Ce–N": 2.27, "Zn–P": 2.38}, "neighbours": {"Ce": "4 N (1 at 2.27 and 3 at 2.34 Å), 3 P at 3.09 Å, 3 Zn at 3.60 Å and 9 Ce (3 at 3.62 and 6 at 3.94 Å)", "Zn": "4 P (3 at 2.38 and 1 at 2.54 Å) and 3 Zn at 2.93 Å [ZnP₄ tetrahedron]", "P": "4 Zn (3 at 2.38 and 1 at 2.54 Å) and 3 Ce at 3.09 Å", "N": "4 Ce (1 at 2.27 and 3 at 2.34 Å)"}, "lowest_mixture_of_other_formulas": [{"formula": "Ce2PN4", "space_group": "Pnma", "share_of_atoms": 0.438, "formation_energy_eV_per_atom": -1.49, "structure_is_by_analogy": true}, {"formula": "CeZn3P3", "space_group": "P6_3/mmc", "share_of_atoms": 0.257, "formation_energy_eV_per_atom": -0.742, "structure_is_from": "the Materials Project"}, {"formula": "CeP", "space_group": "Fm-3m", "share_of_atoms": 0.155, "formation_energy_eV_per_atom": -1.767, "structure_is_from": "the Materials Project"}, {"formula": "CeZn13", "space_group": "Fm-3c", "share_of_atoms": 0.151, "formation_energy_eV_per_atom": -0.212, "structure_is_by_analogy": true}], "energy_above_that_mixture_meV_per_atom": -35}, "notes_on_the_results": {"notes": ["With a gap as narrow as this crystal's, r²SCAN can put the wrong valley lowest, as it does in Ge.", "Through its 3 P and 4 N, Ce shares edges with 9 Ce and 3 Zn, and corners with 6 Zn. Through its 4 P, Zn shares edges with 3 Ce and 3 Zn, and corners with 6 Ce and 6 Zn (Zn–P–Zn 112°).", "The relaxed crystal is itself among the listed phases, one from our own calculations.", "No moments survive from a start with parallel spins.", "The band gap is indirect, from the zone-boundary point k = (0, 0, 1.5) to Γ. The least direct gap lies at Γ. Here k is in the reciprocal axes of the conventional cell.", "At its size, the gap in r²SCAN is typically 20 to 40% too narrow, by our tests, and can be under half the real one."]}, "run_times": {"relaxation_and_ground_state": ["r²SCAN single point, 2 runs (8 atoms): 12 s (100 k-points, spin-polarised) and 19 s (392 k-points) on 4 vCPUs (Intel Xeon).", "r²SCAN relaxation (8 atoms, 169 k-points, 5 steps): 25 s on 4 vCPUs (Intel Xeon).", "r²SCAN single point with band energies, 5 runs (8 atoms, 169 k-points): from 9 s (bands at 12 k-points) to 27 s (bands at 104 k-points) on 4 vCPUs (Intel Xeon), summing to 71 s.", "Together these used 8.5 vCPU-minutes."]}}